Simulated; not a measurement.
{"formula": "NpCu2Ge2", "space_group": "I4/mmm", "property": "optical response and colour of a metal", "method": {"name": "r²SCAN", "program": "dft", "known_error": "In our tests on 21 metals, its reflectance near 633 nm missed the measured one by 4 percentage points in the median, but by 19 to 28 in copper, TiN and AuAl₂, and in an earlier test by 38 in VN."}, "notes": ["The spectrum is that of independent particles, without local fields or spin–orbit coupling. The free electrons' damping isn't calculated, but taken as 0.1 eV. The transitions between bands are smeared by 0.1 eV, and their lifetimes, which would smooth peaks and dips, are left out.", "A reflectance is a flat surface's at normal incidence, and the colour is that of its mirror reflection in daylight. They and ε are means over polarisations. The film is free-standing and has that mean ε, and the sunlight is AM1.5G. The sphere is far smaller than the wavelength, and a value for a range is a mean over photon energy.", "The lowest plasmon is taken as the first energy at which ε₁ rises through zero with an ε₂ under 2, or under 5 if that zero is sharp. The strongest peak of energy loss can lie far higher. Over 8 eV ε₁ often grazes zero, so the plasmon can be many eV wide, and another zero could have counted. Its energy hasn't been tested against measurement.", "The remaining notes are on the crystal's structure and ground state.", "A partly filled 5f shell has several states in r²SCAN, and a calculation can end in one that is up to 0.1 eV per atom above the lowest, with another gap and another ranking of the magnetic orders. In our tests, r²SCAN's volumes for metals with moments on uranium, plutonium or americium ran from 6% too small to 15% too large.", "The ground state's moments on neptunium are the spins alone, without the orbital moments that spin–orbit coupling brings. The real moments on neptunium, and their order, may be quite different, and in many such metals they vanish.", "DFT can miss strong correlation in the 5f bands of neptunium, so the real states at the Fermi level may be quite different.", "r²SCAN can give a metal moments that are too large, or that the real one lacks, and can choose the wrong order."], "caution": "The crystal's structure or ground state is in some doubt; see the notes after the results.", "structure": {"cell": {"a": 4.09, "c": 10.265}, "sites": [["Np", "2a", 0, 0, 0], ["Cu", "4d", 0, 0.5, 0.25], ["Ge", "4e", 0, 0, 0.3784]], "relaxed_in": "r²SCAN", "starting_structure": "a calculated one from the Materials Project"}, "values": {"unscreened_plasma_energy_of_free_electrons_eV": 3.86, "polarisation_of_plasmon_and_onset": "across c", "lowest_plasmon_eV": 15.76, "interband_onset_eV": null, "reflectance_percent": {"450 nm": 47, "550 nm": 49, "633 nm": 51, "650 nm": 52}, "permittivity_at_633_nm": {"ε1": 0.58, "ε2": 18}, "interband_ε2": {"0.5 eV": 18, "0.75 eV": 30, "1 eV": 35, "1.25 eV": 28, "1.5 eV": 26, "2 eV": 18, "3 eV": 14, "5 eV": 11}, "colour_CIELAB": {"L*": 76, "a*": 0, "b*": 2, "C*": 2}, "sunlight_absorbed_by_an_opaque_piece_percent": 46, "daylight_through_a_10_nm_film_percent": 26, "width_of_hyperbolic_range_eV": null, "absorption_of_a_small_sphere_in_water_um2_per_um3": {"400 to 700 nm": 15, "700 to 1350 nm": 5.2}, "mean_interband_ε2_from_800_to_2500_nm": 28}, "ground_state": {"method": "r²SCAN", "program": "dft", "energy_above_hull_meV_per_atom": 0, "magnetic_order": "antiferromagnetic"}, "notes_on_the_results": {"notes": ["The free electrons' plasma energy is 3.86 eV (4.0 across c and 3.6 along c). The plasmon is given for light polarised across c, where the crystal conducts best. That polarisation's ε₁ first rises through zero at 0.65 eV, but with an ε₂ of 23 that is too damped to count as a plasmon. The lowest zero that is sharp, or has little loss, is the plasmon at 15.76 eV.", "Up to 8 eV, the mean ε₂ of the transitions between bands has local peaks of 37 at 0.9 eV and 11 at 5.2 eV. For light polarised across c, the ε₂ of the transitions between bands is already over 1 at 0.3 eV, the lowest energy that is looked at, so no onset is given. A clear window, in which it stays under 1 just above the plasmon, is looked for only where the plasmon lies under 5 eV.", "At 633 nm, by axis, ε is 2.3 + 16i across c and −2.9 + 22i along c. Depending on the polarisation, the reflectance runs from 47 to 58%, a contrast of 11 points.", "The absorption of a small sphere of it in water has no strong, clear peak between 0.5 and 5 eV, but rises to 39 μm² per μm³ by 5 eV. The sphere's plasmon needs ε₁ near −3.5 and a small ε₂.", "From 1.48 eV to 3.70 eV, ε₁ is negative for one polarisation and positive for another, and that is the widest of several such stretches. But to count as hyperbolic it has to be larger in size than ε₂ in both, and no such range is 0.05 eV wide. Within that stretch it comes nearest at 2.48 eV, where ε is 3.7 + 16i across c and −3.8 + 15i along c.", "r²SCAN puts the filled d bands of Cu too high, so any transitions from them begin too low, in a true metal by some tenths of an eV. These are the figures of the magnetic order that is given, and can change much with that order. The plasma energy and colour can be far off if the moments are false. Correlation, which makes the electrons of a narrow f band heavier, is left out, so the real plasma energies are probably lower. Its magnetic order, with its orbitals, has less symmetry than the structure, and so adds to any difference between polarisations. Domains, or warmth, would average that part out. r²SCAN misplaces the f levels of Np, so the transitions from or to them are unreliable.", "The order of its spins splits polarisations that the structure makes alike, so its contrast between polarisations and any hyperbolic range may owe something to that order, and aren't given as values.", "The remaining notes are on the crystal's structure and ground state.", "In its magnetic order, a distortion shifts atoms by up to 0.02 Å, which is averaged out in the structure that is given."]}, "run_times": {"this_property": ["r²SCAN single point with independent-particle optics (10 atoms, 525 k-points, 76 empty bands, spin-polarised): 35 min on 16 vCPUs (AMD EPYC)."]}}